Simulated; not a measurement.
{"stack_from_the_bottom_up": "W(110) | about 3 H atoms per nm² | W(110)", "subject": "The electrical resistance and the adhesion of a join that holds foreign atoms, such as an etch, a precursor or the air leaves, as at the floor of a via in a chip's wiring.", "series": ["Conductors on both sides of about 3 H atoms per nm² (what changes is the conductor)", "H between two crystals of W(110) (what changes is its amount)", "About 3 foreign atoms per nm² between two crystals of W(110) (what changes is their element)"], "method": {"structure": "Plane-wave PAW r²SCAN in our DFT code, at 0 K, with a smooth cutoff centred on 510 eV and no spin–orbit coupling. The slab has 82 atoms and 57 Å², with vacuum beyond it and a dipole correction. Its crystals share one plane lattice, at which each bulk was relaxed along the normal. Each lead's outer planes keep that bulk's spacing, and the upper ones move as one block. The rest was relaxed with 14 k-points in the plane and 0.2 eV of Gaussian smearing, without spin.", "search": "The learned potentials PET-MAD-XS and PET-MAD proposed forms, in 810 relaxations and short anneals. Those varied each crystal's translation and twin, the foreign atoms' places, and the number of each lead's atoms at its face (by whole formula units), which come from or go to its bulk. 4 of 4 independent searches ended within 0.01 J/m² of PET-MAD's lowest. r²SCAN relaxed 13 forms, and the lowest that kept both leads' crystals whole is given, whose start PET-MAD had put 0.02 J/m² over its own. The faces, their orientation and the repeat were chosen, and the foreign atoms were kept at the join and from forming a gas's molecules, so their loss wasn't tried.", "resistance": "Landauer transmission at zero bias between two semi-infinite perfect crystals, from plane-wave PAW DFT in our DFT code, in r²SCAN, PBEsol, LAK (the meta-GGA of Lebeda, Aschebrock and Kümmel) and PBEsol+SOC (with spin–orbit coupling), all on one structure. The junction's potential comes from a slab of 162 atoms, with about 15 Å or more of each crystal, k-points that span 38 Å or more, a Gaussian smearing of 0.1 eV and no search for lower electronic states. Each crystal's potential comes from a bulk run of its own. The plane waves fade out smoothly around 510 eV in r²SCAN, 480 eV in PBEsol, 570 eV in LAK and 480 eV in PBEsol+SOC. The conductance per area, G, is averaged over the electrons' energies at 300 K, with the atoms at rest, and is summed over 1,476 inequivalent k-points in r²SCAN, which the program refined. With G₁ and G₂ the perfect crystals' ballistic conductances, the specific resistance is 1/G − (1/G₁ + 1/G₂)/2, a formula that takes the arriving electrons' directions to be randomised. 1 fΩ m² is 10⁻¹⁵ Ω m².", "adhesion": "The work of separation is the least that was found for a cut at the join, with the foreign atoms free to take any place on either face, so a fast crack may need more. The leads' atoms only relax after each such move, though that can rebuild a face. None comes from or goes to the bulk on parting, so the faces keep any vacancies of the join. The potentials relaxed 690 partings, and r²SCAN their best 6. Those came from two independent searches, whose works agreed within 0.01 J/m². They tried other places for the foreign atoms only in cuts that ran among them or within about a plane of the nearest, though then from any depth, and only relaxed the other cuts. Each half keeps the stack's plane lattice, and was shaken and relaxed by r²SCAN, with no other search for reconstructions. The energies are single points with 30 k-points and 0.15 eV of smearing, extrapolated to none, each with a search for lower electronic states, which tries other magnetic orders in r²SCAN only. PBEsol and RPBE use r²SCAN's structures, scaled evenly to their own mean volume of the two leads."}, "checks_and_errors": {"resistance": "This method missed its lab check. On sharp joins of 27 pairs of elemental metals, the main method differed from the resistances measured in cold, mostly sputtered multilayers by a factor of 1.8 on average, with 16 too high, and several off by over threefold. A magnet counted by a quarter of the sum of its two spins' resistances. Without the 4 pairs that mix most in those samples the mean factor was 1.6. Where two pairs' measurements differ by over 75%, it ordered them rightly 83% of the time. Through a layer of h-BN it was many orders of magnitude under the one measurement, whose transferred sheet may not have been in clean contact. We found no usable measurement for a conducting liner, a residue or a compound's join. As a second code, SIESTA with TBtrans repeated 88 of our smaller junctions in PBEsol, on the same structures and by the same formula. Of those, 53 had a liner or residue, and 81 were drawn at random. It gave no result on 2 more. It hadn't finished 2 more. Our DFT code's whole resistance differed from SIESTA's by a median 1.9%, and by at most 17%.", "adhesion": "Works of adhesion missed our lab check, on 12 similar pairs, nearly all with Cu. Clean cells at 0 K differed from the measurements, most of which were made hot, by 99% of their size on average (10 too high).", "our_tests_of_these_stacks": "In 12 stacks, longer leads with refined k-points moved the resistance by under 4%, but by 9% through graphene. In eight, denser k-points moved the work by under 1%. The structure is far less sure. Nearly tied forms have differed twofold in resistance. In ten such joins a repeat of 1.6 to 2 times the area, with nearly the same amount, changed the resistance by a median 11% and by up to 33%. It changed the work by a median 11% and by up to 43%, except that the weakest join's doubled. Those changes include any misses of the searches. In 12 drawn at random, a search of twice the effort from another seed ended over 0.01 J/m² lower twice and higher twice, by up to 0.09 J/m² (about 4% of a typical work). ", "limits": "A join with foreign atoms is in the lowest form that was found with the conductors' faces free to rearrange, and not as a process would leave it. Leads of one conductor are aligned or twinned, so their clean join has no ordinary grain boundary and little or no resistance, whereas two conductors' has its own. The repeat is too small for wide islands. Semilocal functionals can make an oxide or a halide conduct too well."}, "layers_in_r²SCAN": {"lower W": {"crystal": "bcc", "surface_cells": 8, "principal_strains_in_the_plane_percent": [0.0, 0.0], "strain_along_the_normal_percent": 0.0}, "H": {"atoms": {"H": 2}, "atoms_per_nm2": 3.5, "range_of_their_heights_A": 2.25}, "upper W": {"crystal": "bcc", "surface_cells": 8, "principal_strains_in_the_plane_percent": [0.0, 0.0], "strain_along_the_normal_percent": 0.0, "least_angle_between_its_closest_rows_and_those_of_the_crystal_below_deg": 0}, "the_conductor's_atoms_at_the_join_beyond_two_perfect_faces": 0}, "resistance": {"by_method": {"r²SCAN": {"specific_resistance_fOhm_m2": 0.193, "conductance_per_fOhm_m2": 0.6953, "perfect_crystal's_ballistic_conductance_per_fOhm_m2": 0.803, "percent_of_channels_reflected": 13.4, "program's_estimate_of_the_k_sum's_error_in_the_conductance_percent": 0.5}, "PBEsol": {"specific_resistance_fOhm_m2": 0.18, "conductance_per_fOhm_m2": 0.767, "perfect_crystal's_ballistic_conductance_per_fOhm_m2": 0.89, "percent_of_channels_reflected": 13.8, "change_in_the_resistance_on_every_other_k_point_percent": 5.9}, "LAK": {"specific_resistance_fOhm_m2": 0.202, "conductance_per_fOhm_m2": 0.612, "perfect_crystal's_ballistic_conductance_per_fOhm_m2": 0.698, "percent_of_channels_reflected": 12.4, "program's_estimate_of_the_k_sum's_error_in_the_conductance_percent": 0.5}, "PBEsol+SOC": {"specific_resistance_fOhm_m2": 0.225, "conductance_per_fOhm_m2": 0.6411, "perfect_crystal's_ballistic_conductance_per_fOhm_m2": 0.749, "percent_of_channels_reflected": 14.5, "program's_estimate_of_the_k_sum's_error_in_the_conductance_percent": 0.7}}, "range_across_methods_as_percent_of_their_mean": 22.7, "what_it_adds_to_a_via_of_10_by_10_nm_in_r²SCAN_ohm": 1.93}, "adhesion": {"the weakest cut": {"work_of_separation_J_m2": {"r²SCAN": 6.1, "PBEsol": 6.21, "RPBE": 5.29}, "H_atoms_on_each_half": {"lower": 2, "upper": 0}, "outer_layers_of_each_relaxed_half_ending_at_its_face": {"lower": "8 W / 8 W / 2 H", "upper": "8 W / 8 W"}, "work_functions_of_the_parted_faces_in_r²SCAN_eV": {"lower half": 4.74, "upper half": 4.89}}}, "other_low_forms": [{"r²SCAN_energy_over_the_given_form_J_m2": 0.006, "r²SCAN_specific_resistance_fOhm_m2": 0.196}, {"r²SCAN_energy_over_the_given_form_J_m2": 0.007, "r²SCAN_specific_resistance_fOhm_m2": 0.196}], "with_copper_for_comparison": {"Cu(111) | about 3 H atoms per nm² | Cu(111)": {"specific_resistance_fOhm_m2": {"r²SCAN": 0.0769, "PBEsol": 0.0709, "LAK": 0.0808}, "work_of_separation_J_m2": {"r²SCAN": 2.77, "PBEsol": 2.96, "RPBE": 1.95}}}, "bonds_and_charges_in_r²SCAN": {"H": {"its_atoms": {"H": {"atoms": 2, "mean_bader_charge_e": -0.59}}, "their_neighbours": {"H-H": {"shortest_A": 3.17}, "H-W": {"shortest_A": 1.84, "within_2.11_A": {"for_each_atom": 4.0, "mean_A": 1.84}}}, "the_leads'_atoms_within_its_range_of_heights": {"W": {"atoms": 8, "mean_bader_charge_e": 0.06}}, "the_leads'_atoms_that_it_touches_beyond_that_range": {"W": {"atoms": 4, "mean_bader_charge_e": 0.1}}}, "the leads' deeper relaxed planes": {"lower W": {"W": {"atoms": 16, "mean_bader_charge_e": 0.01}}, "upper W": {"W": {"atoms": 15, "mean_bader_charge_e": 0.01}}}, "net_bader_charge_e_per_nm2": {"H": -2.1}}, "notes": ["From the bottom up, the repeat's layers of atoms around the H are 8 W / 8 W / 1 H / 8 W / 1 H / 8 W / 8 W, with 2.2, 0.6, 1.7, 0.6, 1.7 and 2.2 Å between their mean heights. The plane there that the fewest bonds between the leads' atoms cross has 100% as many as in the lower crystal, counting a bond as fading from 2.83 to 3.16 Å."], "structure": {"about": "The relaxed slab. Its first 16 atoms and its next 16 are perfect crystal, which the lower and the upper lead continue.", "cell_A": [[7.7624, 0.0, 0.0], [2.5875, 7.3185, 0.0], [0.0, 0.0, 34.0]], "atoms_A": [["W", 5.175, 3.659, 8.741], ["W", 5.175, 6.404, 8.741], ["W", 2.587, 1.83, 8.741], ["W", 2.587, 4.574, 8.741], ["W", 0.0, 0.0, 8.741], ["W", 7.762, 2.744, 8.741], ["W", 7.762, 5.489, 8.741], ["W", 5.175, 0.915, 8.741], ["W", 6.469, 4.574, 6.5], ["W", 3.881, 0.0, 6.5], ["W", 3.881, 2.744, 6.5], ["W", 3.881, 5.489, 6.5], ["W", 1.294, 0.915, 6.5], ["W", 1.294, 3.659, 6.5], ["W", 9.056, 6.404, 6.5], ["W", 6.469, 1.83, 6.5], ["W", 6.469, 4.578, 24.491], ["W", 3.882, 0.004, 24.491], ["W", 3.882, 2.748, 24.491], ["W", 3.882, 5.492, 24.491], ["W", 1.294, 0.918, 24.491], ["W", 1.294, 3.663, 24.491], ["W", 9.057, 6.407, 24.491], ["W", 6.469, 1.833, 24.491], ["W", 5.175, 3.663, 26.732], ["W", 5.175, 6.407, 26.732], ["W", 2.588, 1.833, 26.732], ["W", 2.588, 4.578, 26.732], ["W", 0.0, 0.004, 26.732], ["W", 7.763, 2.748, 26.732], ["W", 7.763, 5.492, 26.732], ["W", 5.175, 0.918, 26.732], ["W", 1.3, 0.911, 15.479], ["W", 1.293, 3.662, 15.474], ["W", 9.061, 6.398, 15.479], ["W", 6.501, 1.785, 15.452], ["W", 6.501, 4.622, 15.463], ["W", 3.881, 0.003, 15.473], ["W", 3.828, 2.731, 15.462], ["W", 3.881, 5.493, 15.482], ["W", 2.583, 1.828, 13.22], ["W", 2.589, 4.576, 13.227], ["W", 0.005, -0.005, 13.227], ["W", 7.764, 2.746, 13.226], ["W", 7.767, 5.493, 13.221], ["W", 5.175, 0.915, 13.226], ["W", 5.175, 3.661, 13.219], ["W", 5.174, 6.404, 13.227], ["W", 3.881, 2.744, 10.986], ["W", 3.882, 5.488, 10.987], ["W", 1.293, 0.914, 10.986], ["W", 1.294, 3.66, 10.985], ["W", 9.058, 6.405, 10.986], ["W", 6.47, 1.828, 10.986], ["W", 6.47, 4.575, 10.986], ["W", 3.882, 0.0, 10.985], ["W", 2.622, 7.272, 17.722], ["W", 7.806, 2.792, 17.725], ["W", 7.768, 5.496, 17.739], ["W", 5.119, 0.891, 17.726], ["W", 5.159, 3.685, 17.8], ["W", 5.181, 6.402, 17.736], ["W", 2.582, 1.829, 17.74], ["W", 2.59, 4.57, 17.736], ["W", 9.057, 6.396, 20.001], ["W", 6.46, 1.847, 20.058], ["W", 6.472, 4.582, 20.004], ["W", 3.881, 0.003, 20.001], ["W", 3.875, 2.746, 20.004], ["W", 3.882, 5.491, 20.002], ["W", 1.303, 0.914, 20.001], ["W", 1.295, 3.663, 20.001], ["W", 7.764, 5.493, 22.245], ["W", 5.172, 0.916, 22.252], ["W", 5.174, 3.664, 22.249], ["W", 5.175, 6.406, 22.243], ["W", 2.586, 1.832, 22.245], ["W", 2.589, 4.578, 22.243], ["W", 0.002, 0.001, 22.245], ["W", 7.766, 2.75, 22.252], ["H", 6.79, 1.376, 18.31], ["H", 5.5, 3.2, 16.06]]}, "run_times": ["r²SCAN relaxation of a bulk crystal, in our DFT code (1 atoms): 4 s on 8 vCPUs (AMD EPYC).", "r²SCAN relaxation of the bulk crystals on their common plane lattice, in our DFT code (1 atoms): 9 s on 16 vCPUs (AMD EPYC).", "search for the stack's forms with the learned potentials PET-MAD-XS and PET-MAD, 4 runs (82 atoms): 840 to 1,223 s each on 16 vCPUs (AMD EPYC, Intel Xeon).", "r²SCAN relaxation of the stack, in our DFT code, 13 runs (81 to 82 atoms): 260 to 1,017 s each on 16 vCPUs (AMD EPYC, Intel Xeon).", "r²SCAN single point of a strained bulk crystal, in our DFT code (1 atoms): 14 s on 16 vCPUs (AMD EPYC).", "r²SCAN single point, in our DFT code, 5 runs (32 to 82 atoms): 429 to 2,517 s each on 16 vCPUs (AMD EPYC, Intel Xeon).", "search for the weakest cut with the learned potentials PET-MAD-XS and PET-MAD, 2 runs (82 atoms): 97 to 108 s each on 16 vCPUs (AMD EPYC).", "r²SCAN relaxation of one of the parted halves, in our DFT code, 12 runs (32 to 50 atoms): 32 to 195 s each on 16 vCPUs (AMD EPYC, Intel Xeon).", "PBEsol relaxation of a bulk crystal, in our DFT code (1 atoms): 8 s on 16 vCPUs (AMD EPYC).", "PBEsol single point, in our DFT code, 3 runs (32 to 82 atoms): 232 to 1,559 s each on 16 vCPUs (Intel Xeon).", "RPBE relaxation of a bulk crystal, in our DFT code (1 atoms): 7 s on 16 vCPUs (AMD EPYC).", "RPBE single point, in our DFT code, 3 runs (32 to 82 atoms): 182 to 492 s each on 16 vCPUs (AMD EPYC).", "r²SCAN transmission in our DFT code, 4 runs (162 atoms): 891 to 12,076 s each on 32 vCPUs (AMD EPYC, Intel Xeon).", "r²SCAN transmission in our DFT code, 2 runs (162 atoms): 100 to 602 s each on one H100.", "PBEsol transmission in our DFT code (162 atoms): 1,238 s on 32 vCPUs (AMD EPYC).", "LAK transmission in our DFT code (162 atoms): 2,471 s on 32 vCPUs (AMD EPYC 9755).", "LAK transmission in our DFT code (162 atoms): 738 s on one H100.", "PBEsol+SOC transmission in our DFT code, 2 runs (162 atoms): 420 to 2,970 s each on one H100."]}